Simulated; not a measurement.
{"formula": "InSnSb", "space_group": "R3m", "property": "Mössbauer parameters", "of": {"nucleus": "119Sn"}, "method": {"name": "r²SCAN+rVV10", "program": "dft", "known_error": "In our tests its isomer shifts missed 27 measured ones by 0.12 mm/s on average, and its splittings were typically a quarter off, and too large for tin(II)."}, "notes": ["The parameters are for atoms at rest. Velocities are for the γ ray of 23.87 keV. The splitting has the sign of eQVzz, for the excited level's tabulated quadrupole moment Q of −132 mb (Stone, IAEA, INDC(NDS)-0833, 2021). A site's number counts its element's sites in the structure's order.", "The isomer shift is against CaSnO₃ or SnO₂, from the density at the nucleus by a straight line that is fitted to the measured shifts of 27 sites. How well it ranks similar crystals hasn't been tested.", "Spin–orbit coupling is left out, which can move the gradients at and beside In, Sn and Sb. In our tests it moved some heavy elements' by next to nothing, and Bi's in Bi₂Se₃ by over half."], "values": {"sites": {"Sn1": {"isomer_shift_mm_per_s": 2.65, "quadrupole_splitting_mm_per_s": -0.04, "Vzz_1e21_V_per_m2": 0.52, "asymmetry": 0, "Vzz_axis": "along c"}, "Sn2": {"isomer_shift_mm_per_s": 2.55, "quadrupole_splitting_mm_per_s": 0.27, "Vzz_1e21_V_per_m2": -3.24, "asymmetry": 0, "Vzz_axis": "along c"}}, "mean_isomer_shift_mm_per_s": 2.6}, "structure": {"cell": {"a": 4.25, "c": 33.469}, "sites": [["In", "3a", 0, 0, 0], ["In", "3a", 0, 0, 0.1647], ["Sn", "3a", 0, 0, 0.2722], ["Sn", "3a", 0, 0, 0.7728], ["Sb", "3a", 0, 0, 0.3897], ["Sb", "3a", 0, 0, 0.5542]], "relaxed_in": "r²SCAN+rVV10", "starting_structure": "a calculated one from the Alexandria database"}, "ground_state": {"method": "r²SCAN+rVV10", "program": "dft", "energy_above_hull_meV_per_atom": 132, "magnetic_order": "none"}, "notes_on_the_results": {"notes": ["By Löwdin's projections, Sn1's valence shell holds 1.56 s and 2.33 p electrons, of which the p orbital along the axis of Vzz holds 0.76 electrons, and the two across it 0.78 each on average; Sn2's valence shell holds 1.53 s and 2.39 p electrons, of which the p orbital along the axis of Vzz holds 0.82 electrons, and the two across it 0.79 each on average. These counts move charge from anions to cations, so they compare only between sites with like neighbours, and to about 0.03 electron. In our tests an imbalance of under 0.2 electron followed the gradient poorly. In a few test crystals an s electron was worth about +3.6 mm/s of shift, and a p electron −0.4."]}, "run_times": {"this_property": ["r²SCAN+rVV10 single point with electric field gradients, 2 runs (6 atoms): 11 s (1,250 k-points) and 19 s (2,700 k-points) on 16 vCPUs (AMD EPYC).", "r²SCAN+rVV10 single point (6 atoms, 675 k-points): 26 s on 4 vCPUs (AMD EPYC).", "Together these used 9.7 vCPU-minutes."]}}